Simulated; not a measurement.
{"step": "SiClN(C(CH3)(NCH3))(CH3)* → SiN(C(CH3)(NCH3))(CH3)* + Cl*", "face": "CoSi(100)", "about": "Part of a network of reactions for the thermal atomic layer deposition of CoSi on itself. The slab was cut from the crystal at rev-vdW-DF2's lattice (a = 4.419 Å), and is 7.5 Å thick, with its lowest 50% of atoms held and Co and Si outermost. In rev-vdW-DF2 it had the lowest surface energy, by only 1 to 3%, of 29 endings of 6 low-index faces that aren't polar, each in its smallest cell, at chemical potentials midway between those of the film's equilibria with its two neighbouring solids. In rev-vdW-DF2's tests of this slab with Cl, CO and an adatom, a finer k-mesh than the energies' moved an energy of adsorption by up to 0.008 eV (0.5%), a wider cell (where the site was the same) by 0.005 eV (0.3%), and more held layers by 0.01 eV (0.7%), where the percentages are of those energies' mean size. The clean slab has no moment in rev-vdW-DF2, but r²SCAN+rVV10 has a magnetic state that is 20 meV an atom lower, which isn't used.", "method": "Plane-wave PAW DFT in our DFT code. rev-vdW-DF2 made the structures and vibrations, from starts that learned potentials proposed, and r²SCAN+rVV10, optB88-vdW and RPBE are single points on those structures. optB88-vdW is close kin to rev-vdW-DF2, so their agreement shows little, and RPBE has no dispersion, so it binds large fragments too weakly. A star marks what is adsorbed. Each fragment is alone in its cell on a clean face, where a film that grows is crowded and rough. Energies are electronic, with no zero-point energy unless they say so. The slab is Co48Si48, with its lowest 48 atoms held, in a cell of 1.17 nm² by 25 Å, with a dipole correction. Its k-mesh is 2×2 shifted for structures and 3×3 for energies, which are extrapolated from a Gaussian smearing of 0.2 eV. Each energy had a search for lower electronic states. rev-vdW-DF2's also tested for a magnet, and the other methods have spin only where it found one. Wavenumbers are with the slab held still, so by the reduced mass the stretch of a bond to one of its atoms is too low, by up to about half where that atom is much the lighter. Reactants and products are each at their lowest found, and apart, from runs that aren't among those timed here. Atoms count as bonded within 1.22 times the sum of their covalent radii plus 0.1 Å, and hollows of different stacking aren't told apart.", "search": "The learned potential PET-MAD began 18 scans and 40 guesses with the bonds half made, and refined the lowest, which it also tried at 24 other places. Another learned potential climbed from 32 copies of the lowest tops. DFT tried 3 of the lowest paths, and a lower one may exist. Moves between sites and conformers are taken to be faster than the step. One calculator jumped between all these structures, which is the likely cause of any warning on its trajectory's energy.", "known_errors": ["Against 15 barriers of small molecules on Ru, Rh, Ir and NiAl, derived from measurements (three are those of functionals that match molecular beams, one of them RPBE), the mean absolute error was 0.41 eV (46% of the mean size) in rev-vdW-DF2, 0.50 (55%) in r²SCAN+rVV10, 0.35 (39%) in optB88-vdW and 0.16 (18%) in RPBE. On average rev-vdW-DF2 put the 7 from the gas 0.56 eV (77%) too low, the 5 splittings on the surface 0.29 eV (31%) too low and the 3 recombinations 0.28 eV (22%) too high. In rev-vdW-DF2, 29 differences between them of over 0.2 eV (0.87 on average) were 58% off, and 86% had the right sign. So rev-vdW-DF2 missed our pass mark (0.2 eV and 25%, with differences under 50% off and 85% right in sign). RPBE met it. Trends between faces are barely tested. No measured case had a halogen, a precursor or a large ligand, or was on Mo or a silicide.", "A random 162 steps were searched again on PET-MAD alone, about three times as hard and from another seed. In rev-vdW-DF2 its top was over 0.1 eV lower (about 14% of a typical barrier) in 24, and that much higher in 11. Only 10 of the lower ones were converged saddles that lead to the products, and those were at most 0.5 eV lower.", "As a test of the program alone, VASP made r²SCAN+rVV10 single points on the same structures for 1099 steps of smaller fragments without spin. Its barriers differed from our DFT code's by a mean 0.004 eV (0.6% of their mean size), and by at most 0.03."], "outcome": "The top is a saddle that was converged on DFT's forces, with a negative curvature along its mode. DFT relaxations from its two sides gave the structures before and after it. Those could stop at 0.05 eV/Å, so either may be a shelf and no true minimum.", "top_above_the_reactants_eV": {"rev-vdW-DF2": 0.26, "r²SCAN+rVV10": 0.31, "optB88-vdW": 0.24, "RPBE": 0.11, "range": "0.20 eV, 87% of their mean size (0.07 eV without RPBE)"}, "reaction_energy_eV": {"rev-vdW-DF2": 0.18, "r²SCAN+rVV10": 0.27, "optB88-vdW": 0.23, "RPBE": 0.35, "range": "0.17 eV, 66% of their mean size (0.09 eV without RPBE)", "signs": "agree"}, "rates": {"about": "By transition-state theory, at kT/h over the highest in free energy of the top and the two sides, with no tunnelling, diffusion or count of equivalent paths. Where two fragments meet, a constant is per site, and is to be multiplied by both coverages. The adsorbate's atoms vibrate harmonically on a rigid slab, with imaginary modes and those under 50 cm⁻¹ raised to that, which understates the entropy of what is loosely bound.", "°C": [200, 300, 400], "forward": {"rev-vdW-DF2_zero_point_change_to_the_top_eV": -0.01, "rev-vdW-DF2_prefactor_over_the_top_at_300_°C_per_s": "1.5e+13", "log10_rate_constant_per_s": {"rev-vdW-DF2": [10.5, 11.0, 11.3], "r²SCAN+rVV10": [10.0, 10.6, 11.0], "optB88-vdW": [10.5, 11.0, 11.3], "RPBE": [9.2, 9.9, 10.4], "range": [1.3, 1.1, 0.9], "range_without_RPBE": [0.5, 0.4, 0.3]}}, "backward": {"rev-vdW-DF2_zero_point_change_to_the_top_eV": 0.01, "rev-vdW-DF2_prefactor_over_the_top_at_300_°C_per_s": "3.3e+13", "log10_rate_constant_per_s": {"rev-vdW-DF2": [12.5, 12.7, 12.9], "r²SCAN+rVV10": [12.9, 13.0, 13.1], "optB88-vdW": [13.0, 13.1, 13.1], "RPBE": [13.0, 13.1, 13.1], "range": [0.5, 0.4, 0.2], "range_without_RPBE": [0.5, 0.4, 0.2]}}}, "in_rev-vdW-DF2": {"apart": {"SiClN(C(CH3)(NCH3))(CH3)*": "N to 1 Co; N to 1 Si; Si to 2 Co and 2 Si", "SiN(C(CH3)(NCH3))(CH3)*": "N to 1 Co and 1 Si; C to 1 Co; Si to 2 Co and 3 Si", "Cl*": "Cl to 1 Co and 1 Si"}, "along_the_path": {"before": {"eV_against_the_top_on_the_structures_mesh": -0.14, "parting_Si16–Cl17_Å": 2.28, "bonded": "N to 1 Co; Si to 2 Co and 3 Si; Cl to 1 Co"}, "top": {"eV_against_the_top_on_the_structures_mesh": 0.0, "parting_Si16–Cl17_Å": 2.92, "bonded": "N to 1 Co; Si to 2 Co and 2 Si; Cl to 1 Co"}, "after": {"eV_against_the_top_on_the_structures_mesh": -0.13, "parting_Si16–Cl17_Å": 3.9, "bonded": "N to 1 Co; Si to 3 Co and 2 Si; Cl to 1 Co"}}, "at_the_top": {"bonds_to_the_slab_Å": {"N5–Co(s)": [2.01], "Si16–Co(s)": [2.3, 2.35], "Si16–Si(s)": [2.32, 2.46], "Cl17–Co(s)": [2.29]}, "own_bonds_Å": {"C1–N5": 1.46, "N5–C6": 1.32, "C6–C7": 1.5, "C6–N11": 1.36, "N11–C12": 1.46, "N11–Si16": 1.76}, "bader_charge_e": -0.32, "bader_charges_e": {"C1": 0.32, "N5": -1.11, "C6": 1.02, "C7": 0.02, "N11": -1.45, "C12": 0.34, "Si16": 0.91, "Cl17": -0.59}, "work_function_eV": {"clean": 4.79, "with_it": 3.74}, "d_band_centre_of_the_bonded_atoms_when_clean_eV": -1.15, "largest_move_of_a_slab_atom_Å": 0.33, "wavenumbers_cm-1": "63i 49 61 69 93 107 122 127 151 186 197 221 234 237 302 323 356 436 488 543 564 687 840 971 1006 1033 1073 1098 1112 1139 1187 1342 1360 1380 1410 1417 1429 1435 1446 1454 1467 1540 2890 2928 2952 2955 2992 3006 3022 3033 3065", "structure_Å": "C1 0.00 0.00 2.64; H2 -0.26 -0.85 1.99; H3 -0.83 0.73 2.55; H4 0.04 -0.37 3.67; N5 1.27 0.57 2.19; C6 2.07 1.05 3.12; C7 1.66 1.22 4.56; H8 2.23 2.02 5.03; H9 0.59 1.47 4.63; H10 1.83 0.29 5.13; N11 3.34 1.40 2.77; C12 4.32 1.89 3.75; H13 4.04 2.88 4.13; H14 5.29 1.98 3.24; H15 4.45 1.18 4.58; Si16 3.83 0.99 1.13; Cl17 4.65 -1.61 2.18; Co(s) 1.70 0.61 0.22; Co(s) 4.08 0.01 -0.94; Si(s) 3.01 2.37 -0.74; Si(s) 5.79 1.68 0.12; Co(s) 4.68 -2.45 0.06"}}, "notes": ["In RPBE the top lies below the reactants or the products, so the barrier is only the rise to the higher of those."], "run_times": ["a search for a fragment's poses with the learned potential PET-MAD (113 atoms): 1,084 s on 16 vCPUs (AMD EPYC).", "a search for a step's saddles with the learned potential PET-MAD (113 atoms): 779 s on 16 vCPUs (Intel Xeon).", "rev-vdW-DF2 search for a saddle and its ends in our DFT code, with the learned potential PET-MAD choosing the steps (113 atoms): 845 s on 16 vCPUs (AMD EPYC).", "rev-vdW-DF2 relaxation of a slab in our DFT code (96 atoms): 26 s on 16 vCPUs (AMD EPYC).", "rev-vdW-DF2 single point on a slab in our DFT code, with a search for lower electronic states, 3 runs (96 to 113 atoms): 18 to 990 s each on 16 vCPUs (AMD EPYC, Intel Xeon).", "r²SCAN+rVV10 single point on a slab in our DFT code, with a search for lower electronic states, 2 runs (96 to 113 atoms): 157 to 173 s each on 16 vCPUs (AMD EPYC).", "optB88-vdW single point on a slab in our DFT code, with a search for lower electronic states, 2 runs (96 to 113 atoms): 42 to 87 s each on 16 vCPUs (AMD EPYC).", "RPBE single point on a slab in our DFT code, with a search for lower electronic states, 2 runs (96 to 113 atoms): 36 to 58 s each on 16 vCPUs (AMD EPYC).", "searches for saddles and their ends with a learned potential, and not DFT (113 atoms): 11 s on one shared H100.", "rev-vdW-DF2 force constants of an adsorbate by finite differences in our DFT code, 3 runs (113 atoms): 499 to 1,813 s each on 16 vCPUs (AMD EPYC, Intel Xeon)."]}